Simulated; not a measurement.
{"formula": "Ca3Pt3CuAs4", "space_group": "Pmmm", "property": "optical response and colour of a metal", "method": {"name": "r²SCAN", "program": "dft", "known_error": "In our tests on 21 metals, its reflectance near 633 nm missed the measured one by 4 percentage points in the median, but by 19 to 28 in copper, TiN and AuAl₂, and in an earlier test by 38 in VN."}, "notes": ["The spectrum is that of independent particles, without local fields or spin–orbit coupling. The free electrons' damping isn't calculated, but taken as 0.1 eV. The transitions between bands are smeared by 0.1 eV, and their lifetimes, which would smooth peaks and dips, are left out.", "A reflectance is a flat surface's at normal incidence, and the colour is that of its mirror reflection in daylight. They and ε are means over polarisations. The film is free-standing and has that mean ε, and the sunlight is AM1.5G. The sphere is far smaller than the wavelength, and a value for a range is a mean over photon energy.", "The lowest plasmon is taken as the first energy at which ε₁ rises through zero with an ε₂ under 2, or under 5 if that zero is sharp. The strongest peak of energy loss can lie far higher. Over 8 eV ε₁ often grazes zero, so the plasmon can be many eV wide, and another zero could have counted. Its energy hasn't been tested against measurement."], "structure": {"cell": {"a": 4.052, "b": 4.232, "c": 12.609}, "sites": [["Ca", "1a", 0, 0, 0], ["Ca", "2r", 0, 0.5, 0.2945], ["Pt", "1h", 0.5, 0.5, 0.5], ["Pt", "2s", 0.5, 0, 0.1889], ["Cu", "1c", 0, 0, 0.5], ["As", "2s", 0.5, 0, 0.3814], ["As", "2t", 0.5, 0.5, 0.0995]], "relaxed_in": "r²SCAN", "starting_structure": "a calculated one, made by putting other elements into a structure from the Materials Project or the Crystallography Open Database and relaxing it with the learned potential PET-OMat"}, "values": {"unscreened_plasma_energy_of_free_electrons_eV": 3.44, "least_unscreened_plasma_energy_over_polarisations_eV": 3.24, "polarisation_of_plasmon_and_onset": "along b", "lowest_plasmon_eV": 15.83, "interband_onset_eV": null, "reflectance_percent": {"450 nm": 41, "550 nm": 40, "633 nm": 39, "650 nm": 39}, "permittivity_at_633_nm": {"ε1": 2.4, "ε2": 12}, "interband_ε2": {"0.5 eV": 42, "0.75 eV": 18, "1 eV": 13, "1.25 eV": 24, "1.5 eV": 17, "2 eV": 11, "3 eV": 9.5, "5 eV": 7.0}, "colour_CIELAB": {"L*": 70, "a*": -2, "b*": -1, "C*": 2}, "sunlight_absorbed_by_an_opaque_piece_percent": 53, "daylight_through_a_10_nm_film_percent": 38, "width_of_hyperbolic_range_eV": 0.0, "absorption_of_a_small_sphere_in_water_um2_per_um3": {"400 to 700 nm": 16, "700 to 1350 nm": 9.5}, "mean_interband_ε2_from_800_to_2500_nm": 21}, "ground_state": {"method": "r²SCAN", "program": "dft", "energy_above_hull_meV_per_atom": 53, "magnetic_order": "none"}, "notes_on_the_results": {"notes": ["The free electrons' plasma energy is 3.44 eV (3.3 along a, 3.8 along b and 3.2 along c). The plasmon is given for light polarised along b, where the crystal conducts best. That polarisation's ε₁ first rises through zero at 0.95 eV, but with an ε₂ of 15 that is too damped to count as a plasmon. The lowest zero that is sharp, or has little loss, is the plasmon at 15.83 eV.", "Up to 8 eV, the mean ε₂ of the transitions between bands has a local peak of 24 at 1.3 eV. For light polarised along b, the ε₂ of the transitions between bands is already over 1 at 0.3 eV, the lowest energy that is looked at, so no onset is given. A clear window, in which it stays under 1 just above the plasmon, is looked for only where the plasmon lies under 5 eV.", "At 633 nm, by axis, ε is 5.3 + 3.0i along a, 2.7 + 14i along b and −0.80 + 18i along c. Depending on the polarisation, it reflects 20% along a, 45% along b and 53% along c, a contrast of 33 points.", "Between 0.5 and 5 eV, a small sphere of it in water absorbs with its most prominent peak at 1.13 eV, where its cross-section for each volume is 11 μm² per μm³ and ε is −3.1 + 4.5i for the polarisation that absorbs most. By 5 eV that cross-section has risen further, to 51. The sphere's plasmon needs ε₁ near −3.5 and a small ε₂.", "From 5.49 eV to 8 eV, the highest that is looked at, ε₁ is negative for one polarisation and positive for another, and that is the widest of several such stretches. But to count as hyperbolic it has to be larger in size than ε₂ in both, and no such range is 0.05 eV wide. Within that stretch it comes nearest at 7.08 eV, where ε is 2.2 + 6.8i along a, −1.6 + 5.8i along b and −0.81 + 5.5i along c."]}, "run_times": {"this_property": ["r²SCAN single point with independent-particle optics (11 atoms, 270 k-points, 135-point k-mesh for the optics, 176 bands, k·p interpolation between the k-points): 2.2 min on 4 vCPUs (Intel Xeon)."]}}